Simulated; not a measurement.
{"formula": "TiPd4Sn", "space_group": "C2/m", "property": "band gap", "method": {"name": "HSE06, without phonons or spin–orbit coupling", "program": "dft", "known_error": "In our tests HSE06 closed several narrow gaps, of up to 0.3 eV, and an optical one of 0.75 eV. A zero can also be false where the real crystal has a lower symmetry."}, "structure": {"cell": {"a": 9.063, "b": 3.742, "c": 5.906, "beta": 108.69}, "sites": [["Ti", "2a", 0, 0, 0], ["Pd", "4i", 0.3362, 0, 0.155], ["Pd", "4i", 0.3396, 0, 0.6788], ["Sn", "2c", 0, 0, 0.5]], "relaxed_in": "r²SCAN", "starting_structure": "a calculated one from the Alexandria database"}, "values": {"band_gap_eV": 0.0, "band_gap_with_spin_orbit_eV": null}, "ground_state": {"method": "r²SCAN", "program": "dft", "energy_above_hull_meV_per_atom": 39, "band_gap_eV": 0.0, "band_gap_with_spin_orbit_eV": 0.0, "magnetic_order": "none"}, "notes_on_the_results": {"notes": ["HSE06 with spin–orbit coupling wasn't run, since so plain a metal would have no gap with it either."]}, "run_times": {"this_property": ["HSE06 single point with band energies (6 atoms, 192 k-points, bands at 8 k-points): 24 s on 16 vCPUs (AMD EPYC)."]}}